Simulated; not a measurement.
{"formula": "Sr2ZrTiO6", "space_group": "I4/m", "property": "refractive index and optical absorption", "method": {"name": "r²SCAN by independent particles, moved to HSE06's gap, without excitons, local fields, phonons or spin–orbit coupling", "program": "dft", "known_error": "In our tests on 54 crystals with direct gaps over 1.2 eV, it missed the refractive index measured below the gap by 3% on average, while Abbe numbers were about a quarter too high, and absorption near the edge was often only half the measured."}, "notes": ["The onsets share the error of HSE06's gap. In our tests on 35 oxides of early transition metals to which it gave over 4 eV, HSE06's gap was always wider than the measured one, mostly an edge of absorption, by 1.0 eV on average.", "Coordinates of k are in the reciprocal axes of the conventional cell.", "The remaining notes are on the crystal's structure and ground state.", "In a wide-gap oxide of Ti, V, Nb, Ta, Mo or W, the gap in r²SCAN is typically 0 to 15% below the measured edge of absorption, by our tests."], "structure": {"cell": {"a": 5.642, "c": 8.105}, "sites": [["Sr", "4d", 0, 0.5, 0.25], ["Zr", "2a", 0, 0, 0], ["Ti", "2b", 0, 0, 0.5], ["O", "4e", 0, 0, 0.2571], ["O", "8h", 0.2148, 0.3005, 0]], "relaxed_in": "r²SCAN", "starting_structure": "a calculated one from the Materials Project"}, "values": {"refractive_index_at_long_wavelengths": 2.09, "electronic_permittivity": 4.37, "refractive_index_at_589_nm": 2.15, "birefringence_at_long_wavelengths": 0.009, "birefringence_at_589_nm": 0.009, "abbe_number": 26, "onset_of_direct_absorption_at_1_per_μm_eV": 4.44, "onset_above_band_gap_eV": 0.24, "onset_of_direct_absorption_at_10_per_μm_eV": 4.69, "direct_absorption_at_589_nm_per_μm": 0, "efficiency_of_an_ideal_solar_cell_0.5_μm_thick_by_direct_absorption_percent": 0.0}, "ground_state": {"method": "r²SCAN", "program": "dft", "energy_above_hull_meV_per_atom": 14, "magnetic_order": "none"}, "notes_on_the_results": {"notes": ["Every transition is moved up by 1.10 eV, which makes the least direct gap 4.24 eV, as in HSE06. The band gap in HSE06 is 4.20 eV, and without phonons nothing is absorbed between the two.", "The transition across r²SCAN's least direct gap, at a point near k = (0.17, 0.17, 0), is forbidden or nearly so: its Kane energy 2|p|²/m is under 0.01 eV. The first transition at that point whose mean Kane energy is 1 eV or more lies 0.36 eV higher.", "Some polarisation reaches 1 per μm at 4.39 eV, and at 4.47 eV all of them do, a spread of 0.08 eV. By axis, it is first reached at 4.47 eV across c and 4.39 eV along c.", "Up to 11 eV, the mean ε₂, smoothed, has peaks of 6.0 at 5.8 eV, 6.2 at 7.4 eV, 5.6 at 8.3 eV and 4.8 at 10.0 eV."]}, "run_times": {"this_property": ["HSE06 single point with band energies (10 atoms, 4×4×4 k-mesh, bands at 4 k-points): 14 s on 16 vCPUs (AMD EPYC).", "r²SCAN single point with independent-particle optics, 2 runs (10 atoms, 5×5×5 k-mesh): 12 s (1 k-point for the optics, 36 empty bands) and 2.4 min (50 empty bands) on 4 vCPUs (AMD EPYC).", "Together these used 14 vCPU-minutes."]}}